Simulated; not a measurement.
{"formula": "Sr2CuAu4Si3", "space_group": "P-4m2", "property": "optical response and colour of a metal", "method": {"name": "r²SCAN", "program": "dft", "known_error": "In our tests on 21 metals, its reflectance near 633 nm missed the measured one by 4 percentage points in the median, but by 19 to 28 in copper, TiN and AuAl₂, and in an earlier test by 38 in VN."}, "notes": ["The spectrum is that of independent particles, without local fields or spin–orbit coupling. The free electrons' damping isn't calculated, but taken as 0.1 eV. The transitions between bands are smeared by 0.1 eV, and their lifetimes, which would smooth peaks and dips, are left out.", "A reflectance is a flat surface's at normal incidence, and the colour is that of its mirror reflection in daylight. They and ε are means over polarisations. The film is free-standing and has that mean ε, and the sunlight is AM1.5G. The sphere is far smaller than the wavelength, and a value for a range is a mean over photon energy.", "r²SCAN puts the filled d bands of Au too high, so any transitions from them begin too low, in a true metal by some tenths of an eV.", "The lowest plasmon is taken as the first energy at which ε₁ rises through zero with an ε₂ under 2, or under 5 if that zero is sharp. The strongest peak of energy loss can lie far higher. Over 8 eV ε₁ often grazes zero, so the plasmon can be many eV wide, and another zero could have counted. Its energy hasn't been tested against measurement."], "values": {"unscreened_plasma_energy_of_free_electrons_eV": 4.64, "least_unscreened_plasma_energy_over_polarisations_eV": 3.45, "polarisation_of_plasmon_and_onset": "across c", "lowest_plasmon_eV": 13.08, "interband_onset_eV": null, "reflectance_percent": {"450 nm": 59, "550 nm": 53, "633 nm": 53, "650 nm": 53}, "permittivity_at_633_nm": {"ε1": -1.5, "ε2": 15}, "interband_ε2": {"0.5 eV": 65, "0.75 eV": 32, "1 eV": 18, "1.25 eV": 14, "1.5 eV": 16, "2 eV": 15, "3 eV": 9.0, "5 eV": 5.6}, "plasmonic_quality_−ε1/ε2_at_633_nm": 0.1, "colour_CIELAB": {"L*": 78, "a*": 1, "b*": -4, "C*": 4}, "sunlight_absorbed_by_an_opaque_piece_percent": 41, "daylight_through_a_10_nm_film_percent": 29, "width_of_hyperbolic_range_eV": 0.0, "absorption_of_a_small_sphere_in_water_um2_per_um3": {"400 to 700 nm": 20, "700 to 1350 nm": 7.8}, "mean_interband_ε2_from_800_to_2500_nm": 25}, "structure": {"cell": {"a": 4.423, "c": 10.146}, "sites": [["Sr", "2g", 0, 0.5, 0.2463], ["Cu", "1a", 0, 0, 0], ["Au", "1c", 0.5, 0.5, 0.5], ["Au", "1d", 0, 0, 0.5], ["Au", "2g", 0, 0.5, 0.8751], ["Si", "1b", 0.5, 0.5, 0], ["Si", "2g", 0, 0.5, 0.6317]], "relaxed_in": "r²SCAN", "starting_structure": "a calculated one from the Alexandria database"}, "ground_state": {"method": "r²SCAN", "program": "dft", "energy_above_hull_meV_per_atom": 47, "magnetic_order": "none"}, "notes_on_the_results": {"notes": ["The free electrons' plasma energy is 4.64 eV (5.1 across c and 3.4 along c). The plasmon is given for light polarised across c, where the crystal conducts best. That polarisation's ε₁ first rises through zero at 1.43 eV, but with an ε₂ of 13 that is too damped to count as a plasmon. The lowest zero that is sharp, or has little loss, is the plasmon at 13.08 eV.", "For light polarised across c, the ε₂ of the transitions between bands is already over 1 at 0.3 eV, the lowest energy that is looked at, so no onset is given. A clear window, in which it stays under 1 just above the plasmon, is looked for only where the plasmon lies under 5 eV.", "At 633 nm, by axis, ε is 3.7 + 15i across c and −12 + 16i along c. Depending on the polarisation, it reflects 45% across c and 68% along c, a contrast of 23 points.", "The absorption of a small sphere of it in water has no strong, clear peak between 0.5 and 5 eV, but rises to 62 μm² per μm³ by 5 eV. The sphere's plasmon needs ε₁ near −3.5 and a small ε₂.", "From 3.25 eV to 4.44 eV, ε₁ is negative for one polarisation and positive for another, and that is the widest of several such stretches. But to count as hyperbolic it has to be larger in size than ε₂ in both, and no such range is 0.05 eV wide. Within that stretch it comes nearest at 3.48 eV, where ε is −4.1 + 7.8i across c and 2.5 + 4.8i along c."]}, "run_times": {"this_property": ["r²SCAN single point with independent-particle optics (10 atoms, 294 k-points, 147-point k-mesh for the optics, 134 bands, k·p interpolation between the k-points): 96 s on 4 vCPUs (AMD EPYC)."]}}